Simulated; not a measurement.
{"formula": "DyPt2Si2", "space_group": "I4/mmm", "property": "Bader charges", "method": {"name": "r²SCAN, with Bader's analysis of the density", "program": "our DFT code", "known_error": "In our tests on ten compounds of lanthanides with 4f in the core, our DFT code's charge on the lanthanide was 0.03 to 0.08 e higher than VASP's, and no other element's differed by more."}, "notes": ["A Bader charge is not an oxidation state: in a salt it's usually smaller, and in an alloy it also counts how the atoms share the space.", "Our own script averages the atoms' charges, and gives any maximum of the density on a bond between two like atoms of a non-metal or metalloid to those atoms.", "Electrons between the atoms, as in an electride, count as an atom's unless the density has a maximum there.", "The values leave out spin–orbit coupling.", "The remaining notes are on the crystal's structure and ground state.", "Dy is calculated as trivalent, with its 4f electrons held in the core, so their moment and levels are left out. Its PAW file is pslibrary's, regenerated with an added f projector that was set by agreement with VASP.", "The ground state's values with spin–orbit coupling are our DFT code's without it, plus the changes that VASP finds in r²SCAN, since our DFT code can't add it with our PAW files that hold 4f electrons in the core."], "caution": "The crystal's structure or ground state is in some doubt; see the notes after the results.", "structure": {"cell": {"a": 4.163, "c": 9.819}, "sites": [["Dy", "2a", 0, 0, 0], ["Pt", "4d", 0, 0.5, 0.25], ["Si", "4e", 0, 0, 0.3818]], "relaxed_in": "r²SCAN", "starting_structure": "a calculated one from the Materials Project"}, "values": {"mean_charges_e": {"Dy": 1.71, "Pt": -1.35, "Si": 0.5}, "mean_basin_volumes_Å3": {"Dy": 15.9, "Pt": 21.4, "Si": 13.2}}, "ground_state": {"method": "r²SCAN", "program": "our DFT code", "energy_above_hull_meV_per_atom": 72, "magnetic_order_without_4f_moments": "none"}, "notes_on_the_results": {"notes": ["The remaining notes are on the crystal's structure and ground state.", "The crystal lies 72 meV per atom above another structure of this formula, one from the Materials Project in space group P4/nmm."]}, "run_times": {"this_property": ["Our DFT code, r²SCAN single point with Bader charges (5 atoms, 1,125 k-points): 24 s on 4 vCPUs (AMD EPYC)."]}}